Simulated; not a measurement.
{"formula": "InRuF6", "space_group": "R-3", "property": "orbital make-up of the electronic states", "method": {"name": "r²SCAN, with Löwdin's projections of the states", "program": "our DFT code", "known_error": "In our tests on 61 crystals, our DFT code and VASP agreed within 0.05 eV on a centre and 1 point on a share nine times in ten, but another choice of orbitals often changes a share by 10 to 60% of itself, and typically moves a centre by 0.1 eV, or by 0.3 for an early metal's d and 0.7 for a metal's p."}, "notes": ["Our DFT code projects the states on free atoms' orbitals, made orthogonal by Löwdin's method, and our own script averages over energy, so counts and shares are approximate.", "A shell's centre is the mean energy of the middle 80% of its filled states, over all its element's atoms, and its marks are the means around their 10% and 90% points. Its count includes its share of the bonds, so a formally empty shell has one too.", "What a shell has below the lowest energy that is counted, as in the 2s bands of N, O and F, is left out, so its count can be short.", "Energies are from the valence-band top, and states are counted down to −12 eV, or −17 for In 5s. A shell may have gaps between its marks, so its centre is a mean and needn't be a level. Weight in a distant band can pull a mark far out, and the centre too.", "The shares of the highest filled and the lowest empty state are means over any states that are degenerate with them. Those within 0.3 eV can differ, since a flatter band nearby can outweigh that state.", "The rest of the states lies in shells that aren't named, such as most elements' outer s, or in no orbital, as between the atoms. Most metals' empty p shells aren't projected on, so their neighbours' counts and shares take in part of that weight.", "These states are calculated without spin–orbit coupling, which would split In 5p.", "The remaining notes are on the crystal's structure and ground state.", "r²SCAN can choose the wrong magnetic order, or give one to a crystal that really has none."], "caution": "The crystal's structure or ground state is in some doubt; see the notes after the results.", "values": {"filled_shells": {"In 5s": {"electrons_per_atom": 0.4, "centre_eV": -8.06, "lower_mark_eV": -8.6, "upper_mark_eV": -3.6}, "In 5p": {"electrons_per_atom": 0.5, "centre_eV": -6.54, "lower_mark_eV": -7.5, "upper_mark_eV": -4.2}, "Ru 4d": {"electrons_per_atom": 6.0, "centre_eV": -2.27, "lower_mark_eV": -7.0, "upper_mark_eV": -0.1}, "F 2p": {"electrons_per_atom": 5.5, "centre_eV": -5.39, "lower_mark_eV": -7.3, "upper_mark_eV": -4.3}}, "shares_within_0.3_eV_of_the_valence_band_top_percent": {"Ru 4d": 81, "F 2p": 16, "In 5s": 1, "the rest": 1}, "shares_within_0.3_eV_of_the_conduction_band_bottom_percent": {"Ru 4d": 84, "F 2p": 14, "In 5p": 1, "the rest": 1}, "shares_of_the_highest_filled_state_percent": {"Ru 4d": 80, "F 2p": 18, "the rest": 1}, "shares_of_the_lowest_empty_state_percent": {"Ru 4d": 85, "F 2p": 13, "In 5p": 1, "the rest": 1}, "other_spins_edge_below_the_valence_band_top_eV": 0.43, "other_spins_edge_above_the_conduction_band_bottom_eV": 0.85, "top_and_bottom_have_opposite_spins": false}, "structure": {"cell": {"a": 5.125, "c": 14.162}, "sites": [["In", "3a", 0, 0, 0], ["Ru", "3b", 0, 0, 0.5], ["F", "18f", 0.0106, 0.3561, 0.2488]], "relaxed_in": "r²SCAN", "starting_structure": "a calculated one from the Alexandria database"}, "ground_state": {"method": "r²SCAN", "program": "our DFT code", "energy_above_hull_meV_per_atom": 28, "magnetic_order": "ferromagnetic", "kind_of_order_is_decided_in_this_method": false}, "notes_on_the_results": {"notes": ["The remaining notes are on the crystal's structure and ground state.", "The magnetic order is undecided, since the lowest states are too close to rank with confidence.", "Without a U, the gap in r²SCAN of a compound with moments on an open d shell can be several times too narrow.", "The ground state leaves out spin–orbit coupling, which is strong on Ru, and can change or remove the moments, and with them the order and any gap."]}, "run_times": {"this_property": ["Our DFT code, r²SCAN single point with density of states (8 atoms, 7×7×7 k-mesh, 13×13×13 k-mesh for the density of states, spin-polarised): 29 s on 16 vCPUs (AMD EPYC)."]}}